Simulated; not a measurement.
{"formula": "ScIr2", "space_group": "P6_3/mmc", "property": "orbital make-up of the electronic states", "method": {"name": "r²SCAN, with Löwdin's projections of the states", "program": "our DFT code", "known_error": "In our tests on 61 crystals, our DFT code and VASP agreed within 0.05 eV on a centre and 1 point on a share nine times in ten, but another choice of orbitals often changes a share by 10 to 60% of itself, and typically moves a centre by 0.1 eV, or by 0.3 for an early metal's d and 0.7 for a metal's p."}, "notes": ["Our DFT code projects the states on free atoms' orbitals, made orthogonal by Löwdin's method, and our own script averages over energy, so counts and shares are approximate.", "A shell's centre is the mean energy of the middle 80% of its filled states, over all its element's atoms, and its marks are the means around their 10% and 90% points. Its count includes its share of the bonds, so a formally empty shell has one too.", "Energies are from the Fermi level, and states are counted down to −12 eV, or −17 for Sc 3d. A shell may have gaps between its marks, so its centre is a mean and needn't be a level. Weight in a distant band can pull a mark far out, and the centre too.", "Densities of states are of both spins, and are converged to about 5%, except beside narrow peaks and in dips. Those at the Fermi level are averaged over about 0.1 eV, so beside a steep edge they take in its tail.", "The rest of the states lies in shells that aren't named, such as most elements' outer s, or in no orbital, as between the atoms. Most metals' empty p shells aren't projected on, so their neighbours' counts and shares take in part of that weight.", "The d shell of Sc is wide enough to take in part of the neighbours' states, so its weight in the filled states and at the Fermi level can be too high.", "These states are calculated without spin–orbit coupling, which would split Ir 5d."], "structure": {"cell": {"a": 5.204, "c": 8.45}, "sites": [["Sc", "4f", "1/3", "2/3", 0.0691], ["Ir", "2a", 0, 0, 0], ["Ir", "6h", 0.8291, 0.6582, 0.25]], "relaxed_in": "r²SCAN", "starting_structure": "a calculated one from the Open Quantum Materials Database"}, "values": {"filled_shells": {"Sc 3d": {"electrons_per_atom": 1.8, "centre_eV": -2.64, "lower_mark_eV": -5.6, "upper_mark_eV": -0.4}, "Ir 5d": {"electrons_per_atom": 7.9, "centre_eV": -3.57, "lower_mark_eV": -6.0, "upper_mark_eV": -0.9}}, "states_at_the_fermi_level_per_eV_per_atom": 0.34, "mean_states_per_eV_per_atom_in_ranges_from_the_fermi_level": {"−1.5 to 0 eV": 0.85, "−0.3 to 0 eV": 0.53, "0 to 0.3 eV": 0.36, "0 to 1.5 eV": 0.8}, "shares_at_the_fermi_level_percent": {"Ir 5d": 51, "Sc 3d": 32, "the rest": 17}, "states_at_the_fermi_level_per_eV_per_atom_of_its_element": {"Sc 3d": 0.32, "Ir 5d": 0.26}}, "ground_state": {"method": "r²SCAN", "program": "our DFT code", "energy_above_hull_meV_per_atom": 0, "magnetic_order": "none"}, "notes_on_the_results": {"notes": ["Within 1.5 eV of the Fermi level the density of states, per eV and atom and averaged over about 0.1 eV, is highest (1.54) at +0.60 eV. It stays above half of that from +0.38 to +0.78 eV. Within 1.5 eV of the Fermi level it is lowest (0.30) at +0.05 eV."]}, "run_times": {"this_property": ["Our DFT code, r²SCAN single point with density of states (12 atoms, 320 k-points, 1,800-point k-mesh for the density of states): 17 s on 16 vCPUs (AMD EPYC)."]}}